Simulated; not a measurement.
{"formula": "Sr2PaO4", "space_group": "Pbam", "property": "band gap", "method": {"name": "HSE06, without phonons or spin–orbit coupling", "program": "dft", "known_error": "We have no test on such magnets, and in our tests on four magnetic dioxides of actinides HSE06 missed the measured gap by 0.3 eV on average."}, "notes": ["Whether the gap is direct is judged in the zone of the magnetic cell, which is twice as large as the crystal's primitive cell and folds its bands.", "HSE06 with spin–orbit coupling isn't set up here for magnets.", "Spin–orbit coupling, which is left out, splits a partly filled f shell, and may change this gap markedly.", "The remaining notes are on the crystal's structure and ground state.", "Few compounds of Pa have been made, so a missing competing phase is likelier than usual.", "A partly filled 5f shell has several states in r²SCAN, and a calculation can end in one that is up to 0.1 eV per atom above the lowest, with another gap and another ranking of the magnetic orders.", "r²SCAN puts the filled 5f levels of protactinium too high and the empty ones too low, so the real gap may be much wider than r²SCAN's, as it was by 1.5 to 2 eV in our tests of three dioxides.", "The ground state's two gaps alone don't show whether spin–orbit coupling has inverted the bands.", "r²SCAN can choose the wrong magnetic order, or give one to a crystal that really has none."], "caution": "The crystal's structure or ground state is in some doubt; see the notes after the results.", "values": {"band_gap_eV": 1.16, "gap_type": "direct", "least_direct_gap_eV": 1.16, "band_gap_with_spin_orbit_eV": null, "sizes_of_the_largest_moments_within_atomic_spheres_μB": {"Pa": 0.72}}, "structure": {"cell": {"a": 6.142, "b": 10.38, "c": 3.637}, "sites": [["Sr", "4g", 0.0619, 0.3205, 0], ["Pa", "2b", 0, 0, 0.5], ["O", "4g", 0.2206, 0.0478, 0], ["O", "4h", 0.145, 0.8059, 0.5]], "relaxed_in": "r²SCAN", "starting_structure": "a calculated one from the Alexandria database"}, "ground_state": {"method": "r²SCAN", "program": "dft", "energy_above_hull_meV_per_atom": 0, "band_gap_eV": 0.17, "band_gap_with_spin_orbit_eV": 0.08, "magnetic_order": "antiferromagnetic"}, "notes_on_the_results": {"notes": ["The remaining notes are on the crystal's structure and ground state.", "The ground state's moments on protactinium are the spins alone, without the orbital moments that spin–orbit coupling brings. The real moments on protactinium, and their order, may be quite different, or they may vanish."]}, "run_times": {"this_property": ["HSE06 single point with band energies, 3 runs (28 atoms, 18 k-points, spin-polarised): from 8.2 min (bands at 6 k-points) to 12 min (bands at 5 k-points) on 16 vCPUs (AMD EPYC), summing to 29 min.", "PBEsol+U single point, 2 runs (28 atoms, 8 k-points, spin-polarised): 30 to 92 s each on 4 vCPUs (Intel Xeon).", "PBEsol+U search for the lowest filling of the orbitals (28 atoms, 8 k-points, spin-polarised, light settings): 42 s on 4 vCPUs (Intel Xeon).", "Together these used 8.0 vCPU-hours."]}}